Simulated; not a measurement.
{"formula": "LaMn2Al3", "space_group": "P6/mmm", "property": "magnetic ground state among collinear orders", "method": {"name": "r²SCAN", "program": "dft", "known_error": "On metals of V to Ni other than oxides and halides in our tests, it told rightly whether a magnet has a net moment or is an antiferromagnet in 82 of 96, made strong magnets' net moments 14% too large on average, and gave moments to 13 of 22 that have no magnetic order. Its competing phases and elements may have used any of our builds. Put on one zero, their energies agreed within 0.13 meV per atom in nine of ten, but about one magnetic run in fifty ended in another state."}, "notes": ["The moments are spins alone, and a site's is that within a sphere whose radius is about 0.4 of its atom's shortest bond.", "Moments that are too large can reverse the polarisation's sign, as they do in iron.", "In our tests r²SCAN made most magnetic metals' net moments too large, a few by over half. A weak moment can be several times too large, and even a large one may not be real.", "r²SCAN's large moments on Mn made several metals' volumes over 5% too large in our tests."], "caution": "Some of these results are doubtful; see the notes after them.", "values": {"magnetic_order": "ferromagnetic", "kind_of_order_is_decided_in_this_method": true, "net_moment_μB_per_formula_unit": 7.17, "magnetisation_T": 0.73, "site_moments_μB": {"Mn": 3.62, "Al": -0.09}, "spin_polarisation_at_fermi_level_percent": -18, "list_of_orders": [{"order": "parallel spins", "energy_meV_per_magnetic_atom": 0}, {"order": "spins opposed in none of the Mn–Mn pairs at 3.19 Å and half at 4.31 Å", "energy_meV_per_magnetic_atom": 37}, {"order": "spins opposed in 1/3 of the Mn–Mn pairs at 3.19 Å and all at 4.31 Å", "energy_meV_per_magnetic_atom": 48}, {"order": "spins opposed in 2/3 of the Mn–Mn pairs at 3.19 Å and all at 4.31 Å", "energy_meV_per_magnetic_atom": 79}, {"order": "spins opposed in all of the Mn–Mn pairs at 3.19 Å and all at 4.31 Å", "energy_meV_per_magnetic_atom": 96}]}, "structure": {"cell": {"a": 5.526, "c": 4.31}, "sites": [["La", "1a", 0, 0, 0], ["Mn", "2c", "1/3", "2/3", 0], ["Al", "3g", 0.5, 0, 0.5]], "relaxed_in": "r²SCAN", "starting_structure": "a calculated one from the Alexandria database"}, "ground_state": {"method": "r²SCAN", "program": "dft", "energy_above_hull_meV_per_atom": 0}, "notes_on_the_results": {"notes": ["By their coarse meshes of k-points, the list's energies can be several meV off.", "The polarisation is averaged over about 0.1 eV, and is negative since it favours the minority spin.", "This is the lowest state found from nine collinear starts. The list's distances and energies, per Mn, are from rougher runs with fewer k-points, on the structure relaxed from parallel spins. With the two compared states relaxed and with the full k-points, the best other state of short period (spins opposed in 1/3 of the pairs at 3.19 Å and all at 4.31 Å) lies 44 meV per Mn higher. An order that turns over less often, as with two layers up and two down, or unevenly, as with one spin in four, lies closer to parallel spins, at +37 meV per Mn in the rougher runs, but isn't counted as the best other state. The list leaves out further states, from +80 up."]}}